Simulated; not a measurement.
{"formula": "LaOF", "space_group": "R-3m", "property": "effective masses", "method": {"name": "r²SCAN without spin–orbit coupling or phonons, as the bare bands' conductivity masses, averaged over each edge's carriers at 300 K", "program": "The DFT code and BoltzTraP2 26.3.1", "known_error": "In our tests against HSE06 with spin–orbit coupling, r²SCAN's mean masses were 8% off for the electrons of 12 semiconductors and 13% off for the holes of nine, which were mostly too light."}, "notes": ["A carrier's mass is the harmonic mean over directions.", "The distance to the next band is the least at one k-point, among the states within 0.1 eV of the edge.", "Values are capped at 50 mₑ. A heavier mass is only rough, and the interpolation's noise can make it far too light.", "Coordinates of k are in the reciprocal axes of the conventional cell.", "The remaining notes are on the crystal's structure and ground state.", "The gap in r²SCAN is typically 20 to 30% too narrow, by our tests."], "values": {"electron_mass_mₑ": 1.9, "electron_masses_by_direction_mₑ": {"in the ab plane": 1.2, "along c": "over 50"}, "electron_density_of_states_mass_mₑ": 6.1, "effective_density_of_conduction_states_at_300_K_per_cm3": 3.7e+20, "conduction_bottom_at": "near k = (0.33, 0.33, 0)", "distance_to_the_next_conduction_band_eV": 0.66, "hole_mass_mₑ": 2.3, "hole_masses_by_direction_mₑ": {"in the ab plane": 1.5, "along c": "over 50"}, "hole_density_of_states_mass_mₑ": 7.1, "effective_density_of_valence_states_at_300_K_per_cm3": 4.8e+20, "valence_top_at": "near k = (0.33, 0.33, 0)", "distance_to_the_next_valence_band_eV": 0.61}, "structure": {"cell": {"a": 4.049, "c": 20.224}, "sites": [["La", "6c", 0, 0, 0.2419], ["O", "6c", 0, 0, 0.1228], ["F", "6c", 0, 0, 0.3706]], "relaxed_in": "r²SCAN", "starting_structure": "a calculated one from the Materials Project"}, "ground_state": {"method": "r²SCAN", "program": "dft", "energy_above_hull_meV_per_atom": 0, "magnetic_order": "none"}, "notes_on_the_results": {"notes": ["Electrons, whose edge lies at a point near k = (0.33, 0.33, 0): 1.24 mₑ in the ab plane and 1300 along c, with a harmonic mean of 1.86. Their density-of-states mass, with all bands and valleys, is 6.07 mₑ. At the edge's own wavevector, the next band lies 0.76 eV higher. Among the states within 0.1 eV of the edge, that vertical distance falls to about 0.66 eV.", "Holes, whose edge lies at a point near k = (0.33, 0.33, 0): 1.51 mₑ in the ab plane and 830 along c, with a harmonic mean of 2.26. Their density-of-states mass, with all bands and valleys, is 7.11 mₑ. At the edge's own wavevector, the next band lies 0.95 eV lower. Among the states within 0.1 eV of the edge, that vertical distance falls to about 0.61 eV."]}, "run_times": {"this_property": ["r²SCAN single point with band energies, 6 runs (6 atoms, 108 k-points): from 6 s (bands at 58 k-points) to 16 s (bands at 320 k-points) on 4 vCPUs, summing to 62 s.", "BoltzTraP2, band interpolation and Boltzmann transport (6 atoms, 3 bands, 403 irreducible k-points): 6 s on 4 vCPUs (AMD EPYC).", "Together these used 4.5 vCPU-minutes."]}}